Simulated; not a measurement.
{"formula": "Pd4Au3Sb", "space_group": "I4/mmm", "property": "optical response and colour of a metal", "method": {"name": "r²SCAN", "program": "dft", "known_error": "In our tests on 21 metals, its reflectance near 633 nm missed the measured one by 4 percentage points in the median, but by 19 to 28 in copper, TiN and AuAl₂, and in an earlier test by 38 in VN."}, "notes": ["The spectrum is that of independent particles, without local fields or spin–orbit coupling. The free electrons' damping isn't calculated, but taken as 0.1 eV. The transitions between bands are smeared by 0.1 eV, and their lifetimes, which would smooth peaks and dips, are left out.", "A reflectance is a flat surface's at normal incidence, and the colour is that of its mirror reflection in daylight. They and ε are means over polarisations. The film is free-standing and has that mean ε, and the sunlight is AM1.5G. The sphere is far smaller than the wavelength, and a value for a range is a mean over photon energy.", "r²SCAN puts the filled d bands of Au too high, so any transitions from them begin too low, in a true metal by some tenths of an eV.", "The lowest plasmon is taken as the first energy at which ε₁ rises through zero with an ε₂ under 2, or under 5 if that zero is sharp."], "caution": "The crystal's structure or ground state is in some doubt; see the notes after the results.", "structure": {"cell": {"a": 4.752, "c": 11.788}, "sites": [["Pd", "8g", 0, 0.5, 0.1218], ["Au", "2a", 0, 0, 0], ["Au", "4e", 0, 0, 0.2465], ["Sb", "2b", 0, 0, 0.5]], "relaxed_in": "r²SCAN", "starting_structure": "a calculated one from the Alexandria database"}, "values": {"unscreened_plasma_energy_of_free_electrons_eV": 5.42, "least_unscreened_plasma_energy_over_polarisations_eV": 4.7, "polarisation_of_plasmon_and_onset": "across c", "lowest_plasmon_eV": null, "interband_onset_eV": null, "reflectance_percent": {"450 nm": 54, "550 nm": 59, "633 nm": 59, "650 nm": 60}, "permittivity_at_633_nm": {"ε1": -5.0, "ε2": 18}, "interband_ε2": {"0.5 eV": 45, "0.75 eV": 50, "1 eV": 31, "1.25 eV": 28, "1.5 eV": 22, "2 eV": 17, "3 eV": 9.2, "5 eV": 7.1}, "plasmonic_quality_−ε1/ε2_at_633_nm": 0.28, "colour_CIELAB": {"L*": 81, "a*": -1, "b*": 4, "C*": 5}, "sunlight_absorbed_by_an_opaque_piece_percent": 37, "daylight_through_a_10_nm_film_percent": 26, "width_of_hyperbolic_range_eV": 0.0, "absorption_of_a_small_sphere_in_water_um2_per_um3": {"400 to 700 nm": 20, "700 to 1350 nm": 5.0}, "mean_interband_ε2_from_800_to_2500_nm": 35}, "ground_state": {"method": "r²SCAN", "program": "dft", "energy_above_hull_meV_per_atom": 40, "magnetic_order": "none"}, "notes_on_the_results": {"notes": ["The free electrons' plasma energy is 5.42 eV (5.7 across c and 4.7 along c). The plasmon is given for light polarised across c, where the crystal conducts best. That polarisation's ε₁ first rises through zero at 3.86 eV, but with an ε₂ of 7.8 that is too damped to count as a plasmon. That polarisation has no plasmon up to 24 eV.", "For light polarised across c, the ε₂ of the transitions between bands is already over 1 at 0.3 eV, the lowest energy that is looked at, so no onset is given.", "At 633 nm, by axis, ε is −7.6 + 15i across c and 0.22 + 23i along c. Depending on the polarisation, it reflects 61% across c and 56% along c, a contrast of 5 points.", "The absorption of a small sphere of it in water has no strong, clear peak between 0.5 and 5 eV, but rises to 58 μm² per μm³ by 5 eV. The sphere's plasmon needs ε₁ near −3.5 and a small ε₂.", "From 4.04 eV to 4.74 eV, ε₁ is negative for one polarisation and positive for another, and that is the widest of several such stretches. But to count as hyperbolic it has to be larger in size than ε₂ in both, and no such range is 0.05 eV wide. Within that stretch it comes nearest at 4.52 eV, where ε is −0.21 + 7.3i across c and 1.6 + 7.6i along c.", "The remaining notes are on the crystal's structure and ground state.", "The crystal's relaxation moved far from the starting structure."]}, "run_times": {"this_property": ["r²SCAN single point with independent-particle optics (8 atoms, 512 k-points, 137 bands, k·p interpolation between the k-points): 76 s on 4 vCPUs (AMD EPYC)."]}}